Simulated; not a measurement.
{"property": "core-level binding energies and their shifts (XPS)", "surface": "bare RuAl(110)", "species": "MoF6 (molybdenum hexafluoride), after a reaction on the surface. It is split into F5Mo (bonded to the surface's Al and Ru) and F (bonded to the surface's Al and Ru). Within the adsorbate 1 Mo–F bond opened.", "structure_from": "r²SCAN+rVV10 in our DFT code relaxed it, after a search with a learned potential. That search was for the whole adsorbate and met this product on the way, so other products may lie lower, and the barrier to it wasn't calculated. In that functional it lies at -3.82 eV from the clean slab and the free adsorbate.", "series": ["Core levels of the products of the adsorption of compounds of Mo on bare RuAl(110), changing the ligands", "Core levels of the products of the adsorption of the compounds MF6 on bare RuAl(110), changing the central atom M", "Core levels of the products of the adsorption of MoF6 on bare silicides and aluminides, changing the compound"], "slab": "The slab was cut from the bulk crystal, with 4 atomic layers. The lowest 2 are held at the bulk's places. Here its cell has 32 Ru, 32 Al, Mo and 6 F in all, on 1.00 nm², which makes 1.00 of the added species per nm².", "definition": "A binding energy is the energy that takes one electron out of that atom's core shell, with the other electrons relaxed and the nuclei held, as in the main line of an X-ray photoelectron spectrum (XPS). It counts from the Fermi level. For a shift from a gas, the clean face's work function is added. A shift is this line less the other, so that a positive one is a higher binding energy. Its initial-state part is the change in the depth of the shell's Kohn–Sham level without a hole, and its final-state part is the rest, which is negative where the hole is better screened. Satellites, multiplets and vibrations are left out.", "method": "Plane-wave PAW DFT in VASP 6.6.1, in r²SCAN, RPBE and PBEsol, all on that one structure, with a cutoff of 450 eV, real-space projectors, Gaussian smearing of 0.15 eV, a Γ-centred 3×3 mesh, and the Coulomb kernel cut off across the vacuum. The PAW files are Ru, Al_GW, Mo_sv and F. Each energy is the difference of two self-consistent total energies, with and without the hole (ΔSCF). The hole is spherical and has no spin, and the rest of the core is frozen. The runs have no spin. The electron goes to the Fermi level. Our own classical correction, for a charge and its mirror image with the calculated dipole, takes out the repulsion of the hole's periodic images. Charges are Bader's, from critic2, and count the hole's own. They're only a rough guide to a shift, since a hole makes its atom's basin swell, and the border between two atoms of one element moves easily. So a species' gain of Bader electrons overstates what the hole draws from the slab, most of all where its atom is bonded to the surface. A bond here is a distance within about 0.4 Å of the sum of two covalent radii.", "scale": "The calculation gives only differences, so each functional is made to match one measured line of each element, which no shift depends on: Mo 3d5/2 at 227.9 eV from the Fermi level in molybdenum (as given by the X-Ray Data Booklet); F 1s at 694.31 eV in HF gas (as given by Beach, 1985); Ru 3d5/2 at 280 eV from the Fermi level in ruthenium (as given by the X-Ray Data Booklet); Al 2p3/2 at 72.7 eV from the Fermi level in aluminium (as given by Preobrajenski et al., 2021).", "known_errors": "Our lab check was on faces of metals, clean and with atoms or small molecules. r²SCAN missed 19 measured shifts of the substrate's own top atoms by 0.07 eV on average, or 20% of their mean size (RPBE by 0.06 eV and PBEsol by 0.06 eV), and by 0.1 at most, and had the right sign in 15 of the 15 of 0.2 eV or more. It missed 34 binding energies by 0.20 eV on average, or 0.05% (RPBE by 0.26 eV and PBEsol by 0.27 eV), and by 0.7 at most. In a change of those from one species or surface to another it missed by 0.29 eV, or 23% of the changes' mean size. That met our own marks. It had no case like this one, with such a species on this sort of substrate, so these values' errors may be larger. A transition metal's own line in a compound is less sure: r²SCAN missed 6 measured shifts of Ti, Cr, Fe and Co between gases by 0.45 eV on average, or 18% (HSE06 by 0.30 eV). The scale of Mo, Ru and Al is set in a metallic crystal, and carries over to other materials less well. On such scales r²SCAN's binding energies of gases were off from measurements by -0.1 to +0.1 eV for Sn, -1.2 to -0.3 eV for Ti, -1.1 to -0.3 eV for Cr, +0.3 to +0.4 eV for Fe and +0.2 to +0.9 eV for Co (at most 0.3%), and no other element was tested. A distance between such a line and another element's has that error too, and shifts between like compounds should be surer. On the molecules by which we chose the PAW files, r²SCAN's shifts differed on average from those of all-electron PySCF, whose whole core relaxes, by 0.17 eV for Mo (3%; 4 molecules; 0.04 eV in the final-state part alone), 0.03 eV for F (3%; 8 molecules; 0.01 eV in the final-state part alone), 0.34 eV for Ru (5%; 3 molecules; 0.07 eV in the final-state part alone) and 0.15 eV for Al (6%; 6 molecules; 0.09 eV in the final-state part alone). In tests on Al, Cu or Ru, a line moved by 0.02 eV on average and 0.07 at most with the holes twice as far apart, at the same coverage (6 holes, in PBEsol); by 0.01 eV on average and 0.02 at most with a finer k-mesh (6 holes, in PBEsol); by 0.04 eV on average and 0.14 at most with a cutoff of 600 eV and exact projectors (6 holes, in r²SCAN). At the top of a tall species the holes' distance moved one by 0.11 eV. No thicker slab of a metal was tested. No shift of a surface species from a free molecule was checked against measurements, and such a one also has the error of the face's vacuum level. The lines are for this coverage, and include the field of the species in the other cells. In three PBEsol tests outside metals, a quarter of the coverage moved a line by 0.14 to 0.37 eV, or 14 to 27% of the species' change to the vacuum level. A line also depends on its structure: bonds 0.02 Å shorter moved one molecule's Hf 4f by 0.22 eV.", "not_calculated": "The lines of 1 further sort of atom in or beside the species.", "substrate": {"about": "Its own lines are of a hole in a supercell of 128 atoms of the bulk crystal, at the slab's calculated lattice. The scales' crystals have lattices of their own, so even a pure metal's line can differ a little from the one that sets its scale.", "binding_energy_eV": {"Ru 3d5/2": {"r²SCAN": 278.67, "RPBE": 278.71, "PBEsol": 278.68}, "Al 2p3/2": {"r²SCAN": 71.62, "RPBE": 71.71, "PBEsol": 71.67}}, "clean_face's_work_function_eV": {"r²SCAN": 4.75, "RPBE": 4.58, "PBEsol": 4.8}, "work_function_with_the_species_in_r²SCAN_eV": 5.25}, "lines": [{"line": "Mo 3d5/2", "atom": "Mo1", "which_is": "Mo in F5Mo, bonded to 5 F, and to Ru of the surface", "atoms_like_it_with_itself": 1, "bond_lengths_ang": {"F": [1.84, 1.94, 2.06, 2.19, 2.2], "surface Ru": [2.23]}, "height_over_the_clean_face's_outermost_heavy_atom_ang": 2.0, "binding_energy_eV": {"r²SCAN": 230.05, "RPBE": 229.91, "PBEsol": 229.92}, "shifts": [{"from": "free MoF6's Mo bonded to 6 F", "eV": {"r²SCAN": -8.88, "RPBE": -8.43, "PBEsol": -8.2}, "initial-state_part_in_r²SCAN_eV": -4.4, "final-state_part_in_r²SCAN_eV": -4.48}], "in_r²SCAN": {"bader_charge_without_and_with_the_hole_e": [1.98, 1.61], "species'_gain_of_bader_electrons_with_the_hole": 1.22, "correction_for_the_hole's_images_already_included_eV": 0.0}}, {"line": "F 1s", "atom": "F2", "which_is": "F, bonded to Al and Ru of the surface", "atoms_like_it_with_itself": 1, "bond_lengths_ang": {"surface Al": [1.76], "surface Ru": [2.41]}, "height_over_the_clean_face's_outermost_heavy_atom_ang": 1.4, "binding_energy_eV": {"r²SCAN": 684.23, "RPBE": 684.17, "PBEsol": 684.28}, "shifts": [{"from": "free MoF6's F bonded to Mo", "eV": {"r²SCAN": -4.17, "RPBE": -4.13, "PBEsol": -4.02}, "initial-state_part_in_r²SCAN_eV": -1.62, "final-state_part_in_r²SCAN_eV": -2.55}], "in_r²SCAN": {"bader_charge_without_and_with_the_hole_e": [-0.83, -0.11], "species'_gain_of_bader_electrons_with_the_hole": 0.33, "correction_for_the_hole's_images_already_included_eV": -0.01}}, {"line": "F 1s", "atom": "F3", "which_is": "F in F5Mo, bonded to Mo, and to Al of the surface", "atoms_like_it_with_itself": 2, "bond_lengths_ang": {"Mo": [2.2], "surface Al": [1.83]}, "height_over_the_clean_face's_outermost_heavy_atom_ang": 2.0, "binding_energy_eV": {"r²SCAN": 684.48, "RPBE": 684.4, "PBEsol": 684.52}, "shifts": [{"from": "free MoF6's F bonded to Mo", "eV": {"r²SCAN": -3.92, "RPBE": -3.9, "PBEsol": -3.78}, "initial-state_part_in_r²SCAN_eV": -1.71, "final-state_part_in_r²SCAN_eV": -2.21}], "in_r²SCAN": {"bader_charge_without_and_with_the_hole_e": [-0.82, -0.1], "species'_gain_of_bader_electrons_with_the_hole": 0.48, "correction_for_the_hole's_images_already_included_eV": -0.01}}, {"line": "F 1s", "atom": "F4", "which_is": "F in F5Mo, bonded to Mo, and to Al of the surface", "atoms_like_it_with_itself": 1, "bond_lengths_ang": {"Mo": [2.06], "surface Al": [1.84]}, "height_over_the_clean_face's_outermost_heavy_atom_ang": 1.9, "binding_energy_eV": {"r²SCAN": 685.06, "RPBE": 684.98, "PBEsol": 685.11}, "shifts": [{"from": "free MoF6's F bonded to Mo", "eV": {"r²SCAN": -3.33, "RPBE": -3.32, "PBEsol": -3.19}, "initial-state_part_in_r²SCAN_eV": -1.05, "final-state_part_in_r²SCAN_eV": -2.28}], "in_r²SCAN": {"bader_charge_without_and_with_the_hole_e": [-0.8, -0.09], "species'_gain_of_bader_electrons_with_the_hole": 0.55, "correction_for_the_hole's_images_already_included_eV": -0.01}}, {"line": "F 1s", "atom": "F5", "which_is": "F in F5Mo, bonded to Mo, and to Ru of the surface", "atoms_like_it_with_itself": 1, "bond_lengths_ang": {"Mo": [1.94], "surface Ru": [2.26]}, "height_over_the_clean_face's_outermost_heavy_atom_ang": 2.2, "binding_energy_eV": {"r²SCAN": 684.31, "RPBE": 684.28, "PBEsol": 684.42}, "shifts": [{"from": "free MoF6's F bonded to Mo", "eV": {"r²SCAN": -4.09, "RPBE": -4.02, "PBEsol": -3.88}, "initial-state_part_in_r²SCAN_eV": -1.36, "final-state_part_in_r²SCAN_eV": -2.73}], "in_r²SCAN": {"bader_charge_without_and_with_the_hole_e": [-0.63, -0.02], "species'_gain_of_bader_electrons_with_the_hole": 0.66, "correction_for_the_hole's_images_already_included_eV": -0.01}}, {"line": "F 1s", "atom": "F6", "which_is": "F in F5Mo, bonded to Mo", "atoms_like_it_with_itself": 1, "bond_lengths_ang": {"Mo": [1.84]}, "height_over_the_clean_face's_outermost_heavy_atom_ang": 3.0, "binding_energy_eV": {"r²SCAN": 684.2, "RPBE": 684.22, "PBEsol": 684.31}, "shifts": [{"from": "free MoF6's F bonded to Mo", "eV": {"r²SCAN": -4.19, "RPBE": -4.08, "PBEsol": -3.98}, "initial-state_part_in_r²SCAN_eV": -1.62, "final-state_part_in_r²SCAN_eV": -2.57}], "in_r²SCAN": {"bader_charge_without_and_with_the_hole_e": [-0.59, 0.02], "species'_gain_of_bader_electrons_with_the_hole": 0.75, "correction_for_the_hole's_images_already_included_eV": -0.04}}, {"line": "Ru 3d5/2", "atom": "Ru7", "which_is": "surface Ru bonded to 6 Al and 4 Ru, and to Mo of the species", "atoms_like_it_with_itself": 1, "bond_lengths_ang": {"Al": [2.54, 2.57, 2.57, 2.63, 2.73, 2.73], "Ru": [2.71, 2.82, 2.94, 2.99], "species Mo": [2.23]}, "height_over_the_clean_face's_outermost_heavy_atom_ang": -0.2, "binding_energy_eV": {"r²SCAN": 279.51, "RPBE": 279.49, "PBEsol": 279.45}, "shifts": [{"from": "the substrate's own line", "eV": {"r²SCAN": 0.84, "RPBE": 0.79, "PBEsol": 0.77}, "initial-state_part_in_r²SCAN_eV": 0.76, "final-state_part_in_r²SCAN_eV": 0.08}], "in_r²SCAN": {"bader_charge_without_and_with_the_hole_e": [-1.51, -1.54], "correction_for_the_hole's_images_already_included_eV": 0.0}}, {"line": "Al 2p3/2", "atom": "Al8", "which_is": "surface Al bonded to 6 Ru and 2 Al, and to F of the species", "atoms_like_it_with_itself": 2, "bond_lengths_ang": {"Ru": [2.54, 2.54, 2.55, 2.59, 2.7, 2.73], "Al": [2.89, 2.92], "species F": [1.84]}, "height_over_the_clean_face's_outermost_heavy_atom_ang": 0.0, "binding_energy_eV": {"r²SCAN": 72.38, "RPBE": 72.45, "PBEsol": 72.4}, "shifts": [{"from": "the substrate's own line", "eV": {"r²SCAN": 0.76, "RPBE": 0.74, "PBEsol": 0.73}, "initial-state_part_in_r²SCAN_eV": 0.8, "final-state_part_in_r²SCAN_eV": -0.04}], "in_r²SCAN": {"bader_charge_without_and_with_the_hole_e": [1.99, 0.76], "correction_for_the_hole's_images_already_included_eV": 0.0}}, {"line": "Ru 3d5/2", "atom": "Ru9", "which_is": "surface Ru bonded to 6 Al and 4 Ru, and to F of the species", "atoms_like_it_with_itself": 2, "bond_lengths_ang": {"Al": [2.49, 2.5, 2.53, 2.54, 2.61, 2.8], "Ru": [2.79, 2.92, 3.0, 3.09], "species F": [2.41]}, "height_over_the_clean_face's_outermost_heavy_atom_ang": 0.0, "binding_energy_eV": {"r²SCAN": 278.52, "RPBE": 278.56, "PBEsol": 278.56}, "shifts": [{"from": "the substrate's own line", "eV": {"r²SCAN": -0.15, "RPBE": -0.15, "PBEsol": -0.12}, "initial-state_part_in_r²SCAN_eV": -0.04, "final-state_part_in_r²SCAN_eV": -0.11}], "in_r²SCAN": {"bader_charge_without_and_with_the_hole_e": [-1.57, -1.44], "correction_for_the_hole's_images_already_included_eV": 0.0}}, {"line": "Al 2p3/2", "atom": "Al10", "which_is": "surface Al bonded to 6 Ru and 3 Al, and to F of the species", "atoms_like_it_with_itself": 1, "bond_lengths_ang": {"Ru": [2.48, 2.5, 2.57, 2.58, 2.71, 2.8], "Al": [2.85, 2.92, 2.96], "species F": [1.76]}, "height_over_the_clean_face's_outermost_heavy_atom_ang": 0.0, "binding_energy_eV": {"r²SCAN": 72.28, "RPBE": 72.34, "PBEsol": 72.3}, "shifts": [{"from": "the substrate's own line", "eV": {"r²SCAN": 0.66, "RPBE": 0.63, "PBEsol": 0.63}, "initial-state_part_in_r²SCAN_eV": 0.62, "final-state_part_in_r²SCAN_eV": 0.04}], "in_r²SCAN": {"bader_charge_without_and_with_the_hole_e": [2.02, 0.86], "correction_for_the_hole's_images_already_included_eV": 0.0}}], "agreement_of_the_functionals": {"shifts_whose_sign_they_agree_on": 10, "shifts_whose_sign_they_disagree_on": 0, "their_mean_span": "0.17 eV, or 6% of the shifts' mean size"}, "clean_face's_top_atoms'_binding_energies_in_r²SCAN_eV": ["Ru bonded to 6 Al and 4 Ru, 0.0 Å deep: 278.53", "Al bonded to 6 Ru and 4 Al, 0.0 Å deep: 71.71", "Al bonded to 8 Ru and 6 Al, 2.1 Å deep: 71.68", "Ru bonded to 8 Al and 6 Ru, 2.1 Å deep: 278.81"], "structure": {"about": "In Å, with z along the outward normal. The atoms with lines are numbered, and the rest of the species and the slab's nearest atoms follow.", "cell_ang": [[11.907, 0.0, 0.0], [-5.954, 8.42, 0.0], [0.0, 0.0, 20.0]], "atoms": ["Mo1 0.00 0.00 0.00", "F2 3.89 2.66 -0.53", "F3 -1.55 1.56 0.04", "F4 0.85 1.87 -0.11", "F5 1.91 -0.25 0.25", "F6 -1.33 -0.72 1.06", "Ru7 -0.54 -0.24 -2.15", "Al8 1.04 1.98 -1.94", "Ru9 2.55 4.02 -1.99", "Al10 3.94 1.60 -1.94", "F 0.44 -2.15 -0.06", "Al 0.92 -2.51 -1.78", "Al -2.05 1.86 -1.69", "Ru 2.39 -0.35 -1.96", "Ru 5.33 3.93 -2.02", "Al 3.88 6.13 -2.04", "Ru 5.48 -0.37 -1.99", "Al 1.03 6.02 -1.98", "Al 3.92 3.95 -4.11", "Ru 2.46 1.83 -4.04", "Al 1.03 -0.27 -4.14", "Ru -0.56 1.82 -3.92", "Al -2.11 -0.28 -4.17", "Ru 5.40 1.83 -4.05", "Ru -0.55 4.03 -2.03", "Al 0.98 3.93 -4.08", "Ru -0.50 -2.37 -3.99", "Al 3.94 -0.30 -4.06", "Ru 2.43 6.04 -4.10", "Al 6.89 1.83 -1.98", "Ru -3.53 -0.24 -2.03"]}, "run_times": ["the ground state of a slab in VASP, in PBEsol and then RPBE and then r²SCAN (71 atoms): 899 s on 16 vCPUs (AMD EPYC).", "a core hole of a slab in VASP, in PBEsol and then RPBE and then r²SCAN, 10 runs (71 atoms): 795 to 2,019 s each on 16 vCPUs (AMD EPYC, Intel Xeon)."]}